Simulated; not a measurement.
{"formula": "Tl3Pb2PaS6", "space_group": "C2/m", "property": "relaxed structure and formation energy", "method": {"name": "r²SCAN+rVV10", "program": "dft", "known_error": "On compounds of Pa to Cm in our tests, with or without rVV10, it missed over 50 measured formation enthalpies by 0.07 to 0.08 eV per atom and 147 volumes by 2.2% on average. Its competing phases and elements may have used any of our builds. Put on one zero, their energies agreed within 0.13 meV per atom in nine of ten, but about one magnetic run in fifty ended in another state."}, "notes": ["A learned potential took the relaxation's first steps, and DFT finished it. No distortion of lower symmetry was looked for, except any that an order of spins or orbitals brings, so the crystal may be unstable against one.", "The values with spin–orbit coupling rest on a further run, with no atom moved. All the others leave it out. With Pa to Cm we haven't tested the coupling's effect on the formation energy against measurement, and it can differ much between functionals and between programs.", "The hull is built from a list of measured and predicted phases of these elements, in the same method. Most of those were relaxed by a learned potential and then loosely by DFT, which in a few left the potential's cell as it was.", "In our tests the cohesive energies of Th to Cm missed by up to 1 eV per atom.", "Without spin–orbit coupling, which lowers free atoms of Tl, Pb, Bi and Po, the cohesive energy is too high.", "A label such as Tl1 counts that element's sites, in the structure's order.", "The formation energy is relative to hcp Tl, fcc Pb, tetragonal Pa and orthorhombic S₈.", "Our list of phases has no other structure of this formula, so none was compared.", "Few compounds of Pa have been made, so a missing competing phase is likelier than usual.", "Protactinium has no stable isotope, so this crystal is radioactive.", "With spin–orbit coupling a gap in r²SCAN+rVV10 is usually too narrow, so it needn't be nearer the real one than the gap without."], "caution": "Some of these results are doubtful; see the notes after them.", "structure": {"cell": {"a": 7.283, "b": 12.466, "c": 7.633, "beta": 107.9}, "sites": [["Tl", "2a", 0, 0, 0], ["Tl", "4g", 0, 0.328, 0], ["Pb", "4h", 0, 0.1661, 0.5], ["Pa", "2d", 0, 0.5, 0.5], ["S", "4i", 0.2727, 0, 0.7174], ["S", "8j", 0.2187, 0.3488, 0.7056]], "relaxed_in": "r²SCAN+rVV10", "before_relaxation": {"source": "a calculated one from the Alexandria database", "space_group": "C2/m", "cell": {"a": 7.353, "b": 12.637, "c": 7.741, "beta": 108.02}, "sites": [["Tl", "2a", 0, 0, 0], ["Tl", "4g", 0, 0.3311, 0], ["Pb", "4h", 0, 0.1667, 0.5], ["Pa", "2d", 0, 0.5, 0.5], ["S", "4i", 0.2724, 0, 0.7127], ["S", "8j", 0.2175, 0.3499, 0.7036]]}}, "values": {"formation_energy_eV_per_atom": -0.979, "energy_above_hull_meV_per_atom": 0, "cohesive_energy_eV_per_atom": 4.19, "band_gap_eV": 1.84, "gap_is_direct": false, "least_direct_gap_eV": 1.93, "density_g_per_cm3": 7.31, "volume_Å3_per_atom": 27.48, "magnetic_order": "none", "formation_energy_with_spin_orbit_eV_per_atom": -0.904, "band_gap_with_spin_orbit_eV": 1.71, "least_direct_gap_with_spin_orbit_eV": 1.76, "dimensions_of_bonding": 3, "is_polar": false, "nearest_neighbours_Å": {"Pa–S": 2.65, "Pb–S": 2.94, "Tl–S": 3.13}, "neighbours": {"Tl1": "6 S (4 at 3.16 and 2 at 3.35 Å) [TlS₆ octahedron, angles 73 to 107°]", "Tl2": "6 S (2 at 3.13, 2 at 3.14 and 2 at 3.36 Å) [TlS₆ octahedron, angles 74 to 101°]", "Pb": "6 S (4 at 2.94 and 2 at 2.99 Å) [PbS₆ octahedron, angles 78 to 97°]", "Pa": "6 S (4 at 2.65 and 2 at 2.68 Å) [PaS₆ octahedron]", "S1": "1 Pa at 2.68 Å, 2 Pb at 2.99 Å and 3 Tl (2 at 3.13 and 1 at 3.35 Å)", "S2": "1 Pa at 2.65 Å, 2 Pb at 2.94 Å and 3 Tl (1 at 3.14, 1 at 3.16 and 1 at 3.36 Å)"}, "lowest_mixture_of_other_formulas": [{"formula": "Tl3PaS4", "space_group": "Cmmm", "share_of_atoms": 0.667, "formation_energy_eV_per_atom": -1.038, "structure_is_from": "OQMD"}, {"formula": "PbS", "space_group": "Fm-3m", "share_of_atoms": 0.333, "formation_energy_eV_per_atom": -0.671, "structure_is_from": "the Materials Project"}], "energy_above_that_mixture_meV_per_atom": -63}, "notes_on_the_results": {"notes": ["Through its 6 S, each Tl shares edges with 6 Tl, 4 Pb and 2 Pa, and corners with 4 Pb and 2 Pa. Through its 6 S, Pb shares edges with 6 Tl, 3 Pb and 3 Pa, and corners with 6 Tl. Through its 6 S, Pa shares edges with 6 Tl and 6 Pb, and corners with 6 Tl.", "The relaxed crystal is itself among the listed phases, one from Alexandria.", "No moments survive from a start with parallel spins.", "The band gap is indirect, from the zone-boundary point k = (0, 0, 0.5) to the zone-boundary point k = (0.5, 0.5, −0.5). The least direct gap lies at the zone-boundary point k = (0, 0, 0.5). Here k is in the reciprocal axes of the conventional cell.", "Spin–orbit coupling narrows the gap in r²SCAN+rVV10 little, if at all. In our tests on such compounds of Pb, Bi or Po, that gap was typically 20 to 30% narrower than HSE06's, which may itself be too wide."]}, "run_times": {"relaxation_and_ground_state": ["The learned potential PET-MAD, first guess at the structure, which DFT may not use (12 atoms): 12 s on 4 vCPUs (AMD EPYC).", "r²SCAN+rVV10 single point, 2 runs (12 atoms): 9 s (3×3×3 k-mesh) and 14 s (30 k-points, spin-polarised) on 4 vCPUs.", "r²SCAN+rVV10 relaxation, 2 runs (12 atoms): 15 s (5×5×5 k-mesh, 5 steps) and 23 s (30 k-points, 7 steps) on 16 vCPUs (Intel Xeon).", "r²SCAN+rVV10 single point with band energies, 2 runs (12 atoms, 30 k-points): 11 s (bands at 77 k-points) and 17 s (bands at 71 k-points) on 16 vCPUs (Intel Xeon).", "r²SCAN+rVV10+SOC single point with band energies, 2 runs (12 atoms, 3×3×3 k-mesh): 8 s (with a search for the band edges over many further k-points) and 14 s (bands at 9 k-points) on 16 vCPUs.", "Together these used 26 vCPU-minutes."]}}